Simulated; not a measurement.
{"formula": "TlLaCdCl6", "space_group": "P-31c", "property": "relaxed structure and formation energy", "method": {"name": "r²SCAN+rVV10", "program": "our DFT code"}, "notes": ["A learned potential took the relaxation's first steps, and DFT finished it. No distortion of lower symmetry was looked for, except any that an order of spins or orbitals brings, so the crystal may be unstable against one.", "The values with spin–orbit coupling rest on a further run, with no atom moved. All the others leave it out. In our tests on six compounds, our DFT code and VASP differed by 0.01 eV per atom on average in the coupling's effect on the formation energy.", "The hull is built from a list of measured and predicted phases of these elements, in the same method. Most of those were relaxed by a learned potential and then loosely by DFT, which in a few left the potential's cell as it was.", "Without spin–orbit coupling, which lowers free atoms of Tl, Pb, Bi and Po, the cohesive energy is too high.", "Our list of phases has no other structure of this formula, so none was compared.", "Without spin–orbit coupling, the gap in r²SCAN+rVV10 of a halide of Tl or Pb is typically about 10% too narrow."], "structure": {"cell": {"a": 7.087, "c": 13.112}, "sites": [["Tl", "2b", 0, 0, 0], ["La", "2c", "1/3", "2/3", 0.25], ["Cd", "2d", "2/3", "1/3", 0.25], ["Cl", "12i", 0.0174, 0.3803, 0.6326]], "relaxed_in": "r²SCAN+rVV10", "before_relaxation": {"source": "a calculated one from the Alexandria database", "space_group": "P-31c", "cell": {"a": 7.147, "c": 13.902}, "sites": [["Tl", "2b", 0, 0, 0], ["La", "2c", "1/3", "2/3", 0.25], ["Cd", "2d", "2/3", "1/3", 0.25], ["Cl", "12i", 0.0138, 0.3758, 0.639]]}}, "values": {"formation_energy_eV_per_atom": -1.944, "energy_above_hull_meV_per_atom": 98, "cohesive_energy_eV_per_atom": 3.7, "band_gap_eV": 3.96, "gap_is_direct": true, "least_direct_gap_eV": 3.96, "density_g_per_cm3": 3.89, "volume_Å3_per_atom": 31.68, "magnetic_order": "none", "formation_energy_with_spin_orbit_eV_per_atom": -1.923, "band_gap_with_spin_orbit_eV": 3.92, "least_direct_gap_with_spin_orbit_eV": 3.92, "dimensions_of_bonding": 3, "is_polar": false, "nearest_neighbours_Å": {"Cd–Cl": 2.64, "La–Cl": 2.8, "Tl–Cl": 3.16}, "neighbours": {"Tl": "6 Cl at 3.16 Å [TlCl₆ octahedron]", "La": "6 Cl at 2.80 Å [LaCl₆ octahedron, angles 79 to 96°]", "Cd": "6 Cl at 2.64 Å [CdCl₆ octahedron, angles 85 to 96°]", "Cl": "1 Cd at 2.64 Å, 1 La at 2.80 Å and 1 Tl at 3.16 Å"}, "lowest_mixture_of_other_formulas": [{"formula": "TlCdCl3", "space_group": "Pnma", "share_of_atoms": 0.556, "formation_energy_eV_per_atom": -1.38, "structure_is_from": "the Materials Project"}, {"formula": "LaCl3", "space_group": "P6_3/m", "share_of_atoms": 0.444, "formation_energy_eV_per_atom": -2.871, "structure_is_from": "the Materials Project"}], "energy_above_that_mixture_meV_per_atom": 98}, "notes_on_the_results": {"notes": ["Through its 6 Cl, Tl shares corners with 6 La and 6 Cd. Through its 6 Cl, La shares edges with 3 Cd, and corners with 6 Tl. Through its 6 Cl, Cd shares edges with 3 La, and corners with 6 Tl.", "The formation energy is relative to hcp Tl, double hcp La, hcp Cd and Cl₂ molecules.", "No moments survive from a start with parallel spins.", "The band gap is direct, at Γ."], "on_the_method": {"known_error": "On compounds with a large volume per atom in our tests, it missed measured formation enthalpies by 0.06 eV per atom and volumes by 1.7% on average. Its competing phases and elements may have used any of our builds. Put on one zero, their energies agreed within 0.13 meV per atom in nine of ten, but about one magnetic run in fifty ended in another state."}}, "run_times": {"relaxation_and_ground_state": ["The learned potential PET-MAD, first guess at the structure, which DFT may not use (18 atoms): 13 s on 4 vCPUs (Intel Xeon).", "Our DFT code, r²SCAN+rVV10 single point (18 atoms, 32 k-points, spin-polarised): 12 s on 16 vCPUs (Intel Xeon).", "Our DFT code, r²SCAN+rVV10 single point (18 atoms, 12 k-points): 16 s on 4 vCPUs (Intel Xeon).", "Our DFT code, r²SCAN+rVV10 relaxation, 2 runs (18 atoms): 8 s (75 k-points, 2 steps) and 19 s (32 k-points, 7 steps) on 16 vCPUs (Intel Xeon).", "Our DFT code, r²SCAN+rVV10 single point with band energies, 2 runs (18 atoms, 32 k-points): 8 s (bands at 24 k-points) and 14 s (bands at 9 k-points) on 16 vCPUs (Intel Xeon).", "Our DFT code, r²SCAN+rVV10+SOC single point with band energies (18 atoms, 12 k-points, bands at 8 k-points): 11 s on 16 vCPUs (Intel Xeon).", "Together these used 21 vCPU-minutes."]}}